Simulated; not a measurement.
{"formula": "Ca2CuAuSb2", "space_group": "Pm", "property": "orbital make-up of the electronic states", "method": {"name": "r²SCAN, with Löwdin's projections of the states", "program": "our DFT code", "known_error": "In our tests on 61 crystals, our DFT code and VASP agreed within 0.05 eV on a centre and 1 point on a share nine times in ten, but another choice of orbitals often changes a share by 10 to 60% of itself, and typically moves a centre by 0.1 eV, or by 0.3 for an early metal's d and 0.7 for a metal's p."}, "notes": ["Our DFT code projects the states on free atoms' orbitals, made orthogonal by Löwdin's method, and our own script averages over energy, so counts and shares are approximate.", "A shell's centre is the mean energy of the middle 80% of its filled states, over all its element's atoms, and its marks are the means around their 10% and 90% points. Its count includes its share of the bonds, so a formally empty shell has one too.", "Energies are from the Fermi level, and states are counted down to −12 eV, or −17 for Sb 5s and Sb 5p. A shell may have gaps between its marks, so its centre is a mean and needn't be a level. Weight in a distant band can pull a mark far out, and the centre too.", "Densities of states are of both spins, and are converged to about 5%, except beside narrow peaks and in dips. Those at the Fermi level are averaged over about 0.1 eV, so beside a steep edge they take in its tail.", "The rest of the states lies in shells that aren't named, such as most elements' outer s, or in no orbital, as between the atoms. Most metals' empty p shells aren't projected on, so their neighbours' counts and shares take in part of that weight.", "The empty d shell of Ca is projected on for the shares, and not for the counts.", "The d shell of Ca is wide enough to take in part of the neighbours' states, so its weight at the Fermi level can be too high.", "These states are calculated without spin–orbit coupling, which would split Au 5d and Sb 5p."], "caution": "The crystal's structure or ground state is in some doubt; see the notes after the results.", "structure": {"cell": {"a": 8.144, "b": 4.694, "c": 15.562, "beta": 99.89}, "sites": [["Ca", "1a", 0, 0, 0], ["Ca", "1a", 0.245, 0, 0.7521], ["Ca", "1a", 0.4927, 0, 0.5029], ["Ca", "1a", 0.7458, 0, 0.2437], ["Ca", "1b", 0.0008, 0.5, 0.5027], ["Ca", "1b", 0.2443, 0.5, 0.2445], ["Ca", "1b", 0.4981, 0.5, 0.0019], ["Ca", "1b", 0.7536, 0.5, 0.7529], ["Cu", "1a", 0.1826, 0, 0.5651], ["Cu", "1a", 0.6865, 0, 0.0574], ["Cu", "1a", 0.9353, 0, 0.8144], ["Cu", "1b", 0.1828, 0.5, 0.058], ["Au", "1a", 0.4353, 0, 0.3135], ["Au", "1b", 0.4375, 0.5, 0.8137], ["Au", "1b", 0.6852, 0.5, 0.5638], ["Au", "1b", 0.9342, 0.5, 0.3133], ["Sb", "1a", 0.1228, 0, 0.3796], ["Sb", "1a", 0.3701, 0, 0.1185], ["Sb", "1a", 0.6335, 0, 0.8783], ["Sb", "1a", 0.8823, 0, 0.6305], ["Sb", "1b", 0.1163, 0.5, 0.8775], ["Sb", "1b", 0.3631, 0.5, 0.6241], ["Sb", "1b", 0.6218, 0.5, 0.3745], ["Sb", "1b", 0.8714, 0.5, 0.1186]], "relaxed_in": "r²SCAN", "starting_structure": "a calculated one from the Open Quantum Materials Database"}, "values": {"filled_shells": {"Cu 3d": {"electrons_per_atom": 9.8, "centre_eV": -3.48, "lower_mark_eV": -3.9, "upper_mark_eV": -2.7}, "Au 5d": {"electrons_per_atom": 9.8, "centre_eV": -5.35, "lower_mark_eV": -5.9, "upper_mark_eV": -4.1}, "Sb 5s": {"electrons_per_atom": 1.8, "centre_eV": -9.89, "lower_mark_eV": -10.5, "upper_mark_eV": -5.9}, "Sb 5p": {"electrons_per_atom": 4.4, "centre_eV": -2.99, "lower_mark_eV": -5.6, "upper_mark_eV": -1.3}}, "states_at_the_fermi_level_per_eV_per_atom": 0.023, "mean_states_per_eV_per_atom_in_ranges_from_the_fermi_level": {"−1.5 to 0 eV": 0.21, "−0.3 to 0 eV": 0.029, "0 to 0.3 eV": 0.046, "0 to 1.5 eV": 0.31}, "shares_at_the_fermi_level_percent": {"Sb 5p": 42, "Ca 3d": 37, "Cu 3d": 5, "Au 5d": 4, "the rest": 12}, "states_at_the_fermi_level_per_eV_per_atom_of_its_element": {"Ca 3d": 0.026, "Cu 3d": 0.007, "Au 5d": 0.006, "Sb 5s": 0.0, "Sb 5p": 0.029}}, "ground_state": {"method": "r²SCAN", "program": "our DFT code", "energy_above_hull_meV_per_atom": 49, "magnetic_order": "none"}, "notes_on_the_results": {"notes": ["Within 1.5 eV of the Fermi level the density of states, per eV and atom and averaged over about 0.1 eV, is highest (0.70) at the lower end of that range. Within 1.5 eV of the Fermi level it is lowest (0.017) at −0.05 eV.", "The remaining notes are on the crystal's structure and ground state.", "The ground state's bands, in r²SCAN, touch or overlap only slightly, and that functional can close a real gap."]}, "run_times": {"this_property": ["Our DFT code, r²SCAN single point with density of states, 2 runs (24 atoms, 120 k-points, 560-point k-mesh for the density of states): 13 to 26 min each on 16 vCPUs (Intel Xeon).", "Of these, the runs added for the analysis of the shells (methods run: r²SCAN) used 3.6 vCPU-hours.", "Of these, the runs added for the analysis of the Fermi level (methods run: r²SCAN) used 7.0 vCPU-hours.", "A calculation may also rest on runs that weren't added for it."]}}